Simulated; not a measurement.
{"formula": "LaNiRhGaP", "space_group": "P4/nmm", "property": "plasma frequency and Fermi velocity", "method": {"name": "r²SCAN", "program": "The DFT code and BoltzTraP2 26.3.1", "known_error": "In our tests on 28 metals, its plasma frequencies missed the measured ones by 13% in the median and were mostly too high, most of all in the magnets Fe and FeSn, at 1.7 and 2.6 times the measured."}, "notes": ["BoltzTraP2 interpolated the bands from 312 irreducible k-points. The sums over the Fermi surface are at 300 K, without spin–orbit coupling. The plasma frequency is Drude's, unscreened. All electrons are taken to have one mean free path λ, which isn't calculated. Correlations that make electrons heavier are left out."], "values": {"plasma_frequency_eV": 4.49, "rms_fermi_velocity_1e5_m_per_s": 4.11, "resistivity_times_mean_free_path_1e-16_ohm_m2": 10.9, "lowest_plasma_frequency_eV": 3.8, "highest_plasma_frequency_eV": 4.79, "resistivity_times_mean_free_path_along_best_axis_1e-16_ohm_m2": 10.1, "resistivity_times_mean_free_path_along_worst_axis_1e-16_ohm_m2": 13.2}, "structure": {"origin_choice": 2, "cell": {"a": 4.106, "c": 10.092}, "sites": [["La", "2c", 0.25, 0.25, 0.2311], ["Ni", "2a", 0.75, 0.25, 0], ["Rh", "2c", 0.25, 0.25, 0.6467], ["Ga", "2b", 0.75, 0.25, 0.5], ["P", "2c", 0.25, 0.25, 0.8863]], "relaxed_in": "r²SCAN", "starting_structure": "a calculated one from the Open Quantum Materials Database"}, "ground_state": {"method": "r²SCAN", "program": "dft", "energy_above_hull_meV_per_atom": 74, "magnetic_order": "none"}, "notes_on_the_results": {"notes": ["The plasma frequency is 4.79 eV in the ab plane and 3.80 along c, with a root mean square of 4.49. On their own k-mesh, these sums have 0.77 states per eV and atom at the Fermi level.", "The resistivity times λ is 10.1 × 10⁻¹⁶ Ω m² in the ab plane and 13.2 along c, with a harmonic mean of 10.9."]}, "run_times": {"this_property": ["r²SCAN single point with band energies (10 atoms, 256 k-points, bands at 56 k-points): 22 s on 4 vCPUs (Intel Xeon).", "r²SCAN single point with band energies, 4 runs (10 atoms, 256 k-points): from 10 s (bands at 135 k-points) to 34 s (bands at 320 k-points) on 16 vCPUs (Intel Xeon), summing to 74 s.", "BoltzTraP2, band interpolation and Boltzmann transport, 3 runs (10 atoms, 8 bands): from 5 s (56 irreducible k-points) to 5 s (312 irreducible k-points) on 4 vCPUs (Intel Xeon), summing to 15 s.", "Together these used 22 vCPU-minutes."]}}